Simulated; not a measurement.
{"formula": "CsLiPbF6", "space_group": "P312", "property": "orbital make-up of the electronic states", "method": {"name": "r²SCAN, with Löwdin's projections of the states", "program": "our DFT code", "known_error": "In our tests on 61 crystals, our DFT code and VASP agreed within 0.05 eV on a centre and 1 point on a share nine times in ten, but another choice of orbitals often changes a share by 10 to 60% of itself, and typically moves a centre by 0.1 eV, or by 0.3 for an early metal's d and 0.7 for a metal's p."}, "notes": ["Our DFT code projects the states on free atoms' orbitals, made orthogonal by Löwdin's method, and our own script averages over energy, so counts and shares are approximate.", "A shell's centre is the mean energy of the middle 80% of its filled states, over all its element's atoms, and its marks are the means around their 10% and 90% points. Its count includes its share of the bonds, so a formally empty shell has one too.", "What a shell has below the lowest energy that is counted, as in the 2s bands of N, O and F, is left out, so its count can be short.", "Energies are from the valence-band top, and states are counted down to −12 eV, or −17 for Cs 5p and Pb 6s. A shell may have gaps between its marks, so its centre is a mean and needn't be a level. Weight in a distant band can pull a mark far out, and the centre too.", "The shares of the highest filled and the lowest empty state are means over any states that are degenerate with them. Those within 0.3 eV can differ, since a flatter band nearby can outweigh that state.", "The rest of the states lies in shells that aren't named, such as most elements' outer s, or in no orbital, as between the atoms. Most metals' empty p shells aren't projected on, so their neighbours' counts and shares take in part of that weight.", "The empty d shell of Cs isn't projected on, so the other atoms' shares take in part of that weight.", "These states are calculated without spin–orbit coupling, which would split Cs 5p and Pb 6p.", "The remaining notes are on the crystal's structure and ground state.", "The gap of a halide in r²SCAN is typically 25 to 35% too narrow, by our tests."], "values": {"filled_shells": {"Cs 5p": {"electrons_per_atom": 6.0, "centre_eV": -3.64, "lower_mark_eV": -3.7, "upper_mark_eV": -2.3}, "Pb 6s": {"electrons_per_atom": 0.8, "centre_eV": -5.52, "lower_mark_eV": -5.5, "upper_mark_eV": -5.4}, "Pb 6p": {"electrons_per_atom": 0.7, "centre_eV": -2.27, "lower_mark_eV": -2.6, "upper_mark_eV": -1.6}, "F 2p": {"electrons_per_atom": 5.6, "centre_eV": -0.9, "lower_mark_eV": -2.6, "upper_mark_eV": -0.2}}, "shares_within_0.3_eV_of_the_valence_band_top_percent": {"F 2p": 96, "the rest": 4}, "shares_within_0.3_eV_of_the_conduction_band_bottom_percent": {"Pb 6s": 40, "F 2p": 40, "the rest": 19}, "shares_of_the_highest_filled_state_percent": {"F 2p": 91, "the rest": 9}, "shares_of_the_lowest_empty_state_percent": {"F 2p": 37, "Pb 6s": 36, "the rest": 27}}, "structure": {"cell": {"a": 5.495, "c": 6.574}, "sites": [["Cs", "1a", 0, 0, 0], ["Li", "1d", "1/3", "2/3", 0.5], ["Pb", "1f", "2/3", "1/3", 0.5], ["F", "6l", 0.0032, 0.3864, 0.677]], "relaxed_in": "r²SCAN", "starting_structure": "a calculated one from the Alexandria database"}, "ground_state": {"method": "r²SCAN", "program": "our DFT code", "energy_above_hull_meV_per_atom": 32, "magnetic_order": "none"}, "notes_on_the_results": {"notes": ["The highest energy at which Cs 5p holds most of the states is −3.50 eV, and the next band begins 1.00 eV above that."]}, "run_times": {"this_property": ["Our DFT code, r²SCAN single point with density of states (9 atoms, 144 k-points, 1,296-point k-mesh for the density of states): 16 s on 16 vCPUs (Intel Xeon)."]}}